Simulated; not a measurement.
{"formula": "Ba3PtO5", "space_group": "P4/mbm", "property": "magnetic moments under pressure", "method": {"name": "r²SCAN, from cells of slightly less and more volume with the shape and atoms relaxed, at 0 K", "program": "dft", "known_error": "In our tests of r²SCAN on three strongly magnetic metals, the net moment's fall with pressure was within 12% of the measured one in two of them, but three times too small in YFe₂, and in 29 crystals whose d ln m/d ln V was 1 or more, another meta-GGA found no magnetic order in half, and typically differed by a factor of two in the rest."}, "notes": ["The values leave out spin–orbit coupling.", "The remaining notes are on the crystal's structure and ground state.", "Without a U, r²SCAN can turn an insulating oxide or halide with moments into a metal.", "The magnetic orders were compared without spin–orbit coupling, which is strong on Pt, and can change which is lowest.", "r²SCAN can give a metal moments that are too large, or that the real one lacks, and can choose the wrong order."], "caution": "Some of these results are doubtful; see the notes after them.", "structure": {"cell": {"a": 7.204, "c": 6.206}, "sites": [["Ba", "2a", 0, 0, 0], ["Ba", "4h", 0.1741, 0.6741, 0.5], ["Pt", "2d", 0, 0.5, 0], ["O", "2b", 0, 0, 0.5], ["O", "8k", 0.3641, 0.8641, 0.2163]], "relaxed_in": "r²SCAN", "starting_structure": "a calculated one from the Alexandria database"}, "values": {"log_moment_slope_with_log_volume": 0.09, "hydrostatic_bulk_modulus_GPa": 75.4}, "ground_state": {"method": "r²SCAN", "program": "dft", "energy_above_hull_meV_per_atom": 88, "magnetic_order": "ferromagnetic"}, "notes_on_the_results": {"notes": ["With 2% less and more volume (steps of 0.02 in ln V), and the shape and atoms relaxed, in the same magnetic order, the pressure changes by +1.57 and −1.44 GPa, which is a bulk modulus of 75.4 GPa. Each 1% of volume changes a by 0.40% and c by 0.19%.", "The integral of the spin density's size, which is 0.24 μB per atom, changes by −0.17% when squeezed and by +0.17% when stretched, so d ln m/d ln V is 0.09. The net moment doesn't change.", "Its elastic constants didn't settle whether the structure is mechanically stable, and these results are for it with its symmetry kept.", "The remaining notes are on the crystal's structure and ground state.", "Spin–orbit coupling takes the ground state's density of states at the Fermi level from 0.74 to 0.54 per eV per atom. So large a change may come from a sharp peak, and is then unreliable."]}, "run_times": {"this_property": ["r²SCAN relaxation in a fixed cell, 5 runs (18 atoms, 288 k-points, spin-polarised): from 23 s (2 steps) to 47 s (3 steps) on 16 vCPUs (Intel Xeon), summing to 2.7 min."]}}